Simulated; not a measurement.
{"formula": "Mg3InGa2", "space_group": "P4/mmm", "property": "optical response and colour of a metal", "method": {"name": "r²SCAN", "program": "dft", "known_error": "In our tests on 21 metals, its reflectance near 633 nm missed the measured one by 4 percentage points in the median, but by 19 to 28 in copper, TiN and AuAl₂, and in an earlier test by 38 in VN."}, "notes": ["The spectrum is that of independent particles, without local fields or spin–orbit coupling. The free electrons' damping isn't calculated, but taken as 0.1 eV. The transitions between bands are smeared by 0.1 eV, and their lifetimes, which would smooth peaks and dips, are left out.", "A reflectance is a flat surface's at normal incidence, and the colour is that of its mirror reflection in daylight. They and ε are means over polarisations. The film is free-standing and has that mean ε, and the sunlight is AM1.5G. The sphere is far smaller than the wavelength, and a value for a range is a mean over photon energy. The dip is the lowest clear local minimum from 390 to 750 nm, and its place is only rough.", "The lowest plasmon is taken as the first energy at which ε₁ rises through zero with an ε₂ under 2, or under 5 if that zero is sharp. The strongest peak of energy loss can lie far higher. Over 8 eV ε₁ often grazes zero, so the plasmon can be many eV wide, and another zero could have counted. Its energy hasn't been tested against measurement."], "structure": {"cell": {"a": 3.116, "c": 12.32}, "sites": [["Mg", "1a", 0, 0, 0], ["Mg", "2g", 0, 0, 0.3129], ["In", "1d", 0.5, 0.5, 0.5], ["Ga", "2h", 0.5, 0.5, 0.158]], "relaxed_in": "r²SCAN", "starting_structure": "a calculated one from the Alexandria database"}, "values": {"unscreened_plasma_energy_of_free_electrons_eV": 9.48, "least_unscreened_plasma_energy_over_polarisations_eV": 8.88, "polarisation_of_plasmon_and_onset": "none, as they are those of the mean ε", "lowest_plasmon_eV": 12.51, "interband_onset_eV": null, "reflectance_percent": {"450 nm": 82, "550 nm": 72, "633 nm": 72, "650 nm": 72}, "permittivity_at_633_nm": {"ε1": -9.0, "ε2": 20}, "dip_in_reflectance": {"wavelength_nm": 690, "reflectance_percent": 67}, "interband_ε2": {"0.5 eV": 25, "0.75 eV": 22, "1 eV": 33, "1.25 eV": 17, "1.5 eV": 11, "2 eV": 22, "3 eV": 10, "5 eV": 1.7}, "plasmonic_quality_−ε1/ε2_at_633_nm": 0.44, "colour_CIELAB": {"L*": 88, "a*": -1, "b*": -6, "C*": 6}, "sunlight_absorbed_by_an_opaque_piece_percent": 16, "daylight_through_a_10_nm_film_percent": 15, "width_of_hyperbolic_range_eV": 0.0, "absorption_of_a_small_sphere_in_water_um2_per_um3": {"400 to 700 nm": 8.2, "700 to 1350 nm": 2.2}, "mean_interband_ε2_from_800_to_2500_nm": 23}, "ground_state": {"method": "r²SCAN", "program": "dft", "energy_above_hull_meV_per_atom": 33, "magnetic_order": "none"}, "notes_on_the_results": {"notes": ["The free electrons' plasma energy is 9.48 eV (9.8 across c and 8.9 along c). With the transitions between bands, the lowest plasmon lies at 12.51 eV, where the mean ε₁ rises through zero and ε₂, with the free electrons' part, is 0.09. By axis, the lowest plasmons are: none under 8 eV across c and 1.78 eV along c.", "Up to 8 eV, the mean ε₂ of the transitions between bands has local peaks of 41 at 0.9 eV and 26 at 2.2 eV. It is already over 1 at 0.3 eV, the lowest energy that is looked at, so no onset is given. A clear window, in which it stays under 1 just above the plasmon, is looked for only where the plasmon lies under 5 eV.", "At 633 nm, by axis, ε is −19 + 13i across c and 11 + 35i along c. Depending on the polarisation, it reflects 79% across c and 59% along c, a contrast of 20 points.", "Between 0.5 and 5 eV, a small sphere of it in water absorbs with its most prominent peak at 1.75 eV, where its cross-section for each volume is 19 μm² per μm³ and ε is −3.5 + 3.5i for the polarisation that absorbs most. By 5 eV that cross-section has risen further, to 71. The sphere's plasmon needs ε₁ near −3.5 and a small ε₂.", "From 1.78 eV to 2.00 eV, ε₁ is negative for one polarisation and positive for another. But to count as hyperbolic it has to be larger in size than ε₂ in both, and no such range is 0.05 eV wide. Within that stretch it comes nearest at 1.84 eV, where ε is −26 + 11i across c and 9.3 + 8.8i along c."]}, "run_times": {"this_property": ["r²SCAN single point with independent-particle optics (6 atoms, 484 k-points, 242-point k-mesh for the optics, 72 bands, k·p interpolation between the k-points): 73 s on 4 vCPUs (AMD EPYC)."]}}